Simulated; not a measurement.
{"formula": "MnGa4", "space_group": "Im-3m", "property": "sound speeds, the Debye temperature, and rough estimates of the thermal conductivity", "method": {"name": "Christoffel's equation for sound, starting from the crystal as relaxed in rev-vdW-DF2", "program": "VASP 6.6.1", "run_in": "rev-vdW-DF2", "by_quantity": ["Debye temperature, longitudinal speed of sound, transverse speed of sound: rev-vdW-DF2, from the elastic constants"], "in_general": "The elastic constants, from strained cells in the ground state's own method, give the speeds and the Debye temperature. Cahill's model gives the conductivity of a glass, and Slack's formula a rough one for the crystal, with no scattering calculated and the anharmonicity guessed from Poisson's ratio. In our test on 51 measured crystals, with r²SCAN's elastic constants, Slack's was typically off by a factor of 2.6, either way. The ground state's own program gives the stresses. Our own scripts fit the elastic constants to them, and apply the published formulas."}, "values": {"longitudinal_sound_speed_of_a_polycrystal_in_km/s": 5.26, "shear_sound_speed_of_a_polycrystal_in_km/s": 3.18, "Debye_mean_of_the_sound_speeds_in_km/s": 3.52, "highest_sound_speed_in_any_direction_in_km/s": 5.34, "lowest_sound_speed_in_any_direction_in_km/s": 3.03, "acoustic_impedance_of_a_polycrystal_in_MRayl": 33.6, "Debye_temperature_from_the_elastic_constants_in_K": 404, "least_lattice_thermal_conductivity_at_300_K_by_Cahill's_model_in_W/(m_K)": 0.87, "lattice_thermal_conductivity_at_300_K_by_Slack's_formula_in_W/(m_K)": null}, "structure": {"cell": {"a": 5.578}, "sites": [["Mn", "2a", 0, 0, 0], ["Ga", "8c", 0.25, 0.25, 0.25]], "relaxed_in": "rev-vdW-DF2", "starting_structure": "a calculated one from the Materials Project"}, "notes_on_the_results": {"notes": ["Sound, from the elastic constants by VASP's rev-vdW-DF2: in a polycrystal 5.26 km/s lengthwise and 3.18 in shear, from a bulk modulus of 90.2 GPa, a shear modulus of 64.7 GPa and a density of 6.39 g/cm³. Its acoustic impedance is 33.6 MRayl.", "The three waves' speeds in km/s are 5.13, 3.29 and 3.29 along a. Over all directions they range from 3.03 to 5.34.", "Debye temperature: 404 K, from a mean speed of 3.52 km/s, which is over the single crystal's directions and weights the slowest waves most.", "Cahill's model gives 0.87 W/(m K) at 300 K for the conductivity that its lattice would have as a glass, which is roughly the least that it could have.", "In rev-vdW-DF2 it is a metal, whose electrons carry and scatter heat, so Slack's estimate is left out."]}, "run_times": {"this_calculation": ["The learned potential PET-OMat, finite-difference Hessian to precondition DFT's relaxation, 3 runs (10 atoms): 1 s each on 4 vCPUs (Intel Xeon), summing to 3 s.", "VASP, rev-vdW-DF2 relaxation in a fixed cell for the elastic constants, 3 runs (10 atoms, 11×11×11 k-mesh, spin-polarised, 1 step): 3.6 to 18 min each on 16 vCPUs, summing to 36 min.", "Together these used 9.6 vCPU-hours."]}}